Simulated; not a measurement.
{"formula": "Si3N4", "space_group": "Fd-3m", "property": "the elastic constants, and the bulk, shear and Young's moduli, in a hybrid", "method": {"name": "small strains in a hybrid, starting from the crystal as relaxed in r²SCANh", "program": "dft", "run_in": "r²SCANh", "as_run": ["The DFT code strained the relaxed crystal in r²SCANh. Its stresses are corrected for a coarse k-mesh by runs of r²SCAN."], "in_general": "The crystal is strained slightly along each independent direction, in the hybrid that relaxed it and its own magnetic order. Each cell's atoms are relaxed on a coarse k-mesh, and r²SCAN's change of stress on a fine one corrects for that, except in a magnetic or correlated insulator, or where a strain nearly closes r²SCAN's gap. The moduli are Hill's means at 0 K. The DFT code relaxes the crystal and each strained cell's atoms, and gives the stresses. Our own scripts combine them and fit the constants."}, "notes": ["The DFT code strained the relaxed crystal in r²SCANh. Its stresses are corrected for a coarse k-mesh by runs of r²SCAN."], "values": {"bulk_modulus_in_GPa": 332, "shear_modulus_in_GPa": 280, "Young's_modulus_in_GPa": 656}, "structure": {"origin_choice": 2, "cell": {"a": 7.71}, "sites": [["Si", "8a", 0.125, 0.125, 0.125], ["Si", "16d", 0.5, 0.5, 0.5], ["N", "32e", 0.2574, 0.2574, 0.2574]], "relaxed_in": "r²SCANh", "starting_structure": "a calculated one from the Open Quantum Materials Database"}, "notes_on_the_results": {"notes": ["Elastic constants in GPa (atoms relaxed under strains of about 1%): C₁₁ = 582, C₁₂ = 207, C₄₄ = 368.", "A polycrystal, by Hill's mean: bulk modulus 332 GPa, shear modulus 280 GPa, Young's modulus 656 GPa, Poisson's ratio 0.17.", "Held at the hybrid's lattice and not its own, and with its atoms relaxed, r²SCAN gives a bulk modulus of 332 GPa and a shear modulus of 278 GPa."]}, "run_times": {"this_calculation": ["r²SCAN relaxation in a fixed cell for the elastic constants (14 atoms, 6×6×6 k-mesh, 3 steps): 10 s on 4 vCPUs (AMD EPYC).", "r²SCAN relaxation in a fixed cell for the elastic constants, 2 runs (14 atoms, 6×6×6 k-mesh): 6 s (3 steps) and 8 s (4 steps) on 16 vCPUs.", "r²SCANh relaxation in a fixed cell for the elastic constants, 2 runs (14 atoms, 3×3×3 k-mesh, 3 steps): 7 to 8 s each on 16 vCPUs (AMD EPYC).", "r²SCAN single point for the elastic constants, 4 runs (14 atoms): from 4 s (3×3×3 k-mesh) to 6 s (6×6×6 k-mesh) on 4 vCPUs (AMD EPYC), summing to 19 s.", "Together these used 9.7 vCPU-minutes."]}}